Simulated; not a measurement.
{"formula": "RbKSb2S4", "space_group": "C2", "property": "relaxed structure and formation energy", "method": {"name": "r²SCAN+rVV10", "program": "dft"}, "notes": ["A learned potential took the relaxation's first steps, and DFT finished it. No distortion of lower symmetry was looked for, except any that an order of spins or orbitals brings, so the crystal may be unstable against one.", "The values with spin–orbit coupling rest on a further run, with no atom moved. All the others leave it out.", "The hull is built from a list of measured and predicted phases of these elements, in the same method. Most of those were relaxed by a learned potential and then loosely by DFT, which in a few left the potential's cell as it was.", "A label such as Sb1 counts that element's sites, in the structure's order.", "The formation energy is relative to bcc Rb, bcc K, rhombohedral Sb and orthorhombic S₈.", "Our list of phases has no other structure of this formula, so none was compared.", "The gap in r²SCAN+rVV10 is typically 20 to 30% too narrow, by our tests."], "values": {"formation_energy_eV_per_atom": -0.859, "energy_above_hull_meV_per_atom": 12, "cohesive_energy_eV_per_atom": 3.31, "band_gap_eV": 1.8, "gap_is_direct": false, "least_direct_gap_eV": 1.87, "density_g_per_cm3": 3.41, "volume_Å3_per_atom": 30.2, "magnetic_order": "none", "formation_energy_with_spin_orbit_eV_per_atom": -0.853, "band_gap_with_spin_orbit_eV": 1.76, "least_direct_gap_with_spin_orbit_eV": 1.76, "dimensions_of_bonding": 3, "is_polar": true, "nearest_neighbours_Å": {"Sb–S": 2.44, "K–S": 3.24, "Rb–S": 3.25}, "neighbours": {"Rb": "6 S (4 at 3.25 and 2 at 3.28 Å)", "K": "6 S (2 at 3.24, 2 at 3.26 and 2 at 3.27 Å)", "Sb1": "4 S (2 at 2.44 and 2 at 2.75 Å, the nearest two 103° apart) [SbS₄, all to one side, with angles of 85, 90, 103 and 172°]", "Sb2": "4 S (2 at 2.44 and 2 at 2.77 Å, the nearest two 103° apart) [SbS₄, all to one side, with angles of 85, 90, 103 and 172°]", "S1": "2 Sb at 2.44 and 2.75 Å (95° apart), 2 K at 3.24 and 3.26 Å and 1 Rb at 3.28 Å", "S2": "2 Sb at 2.44 and 2.77 Å (95° apart), 2 Rb at 3.25 Å and 1 K at 3.27 Å"}, "shortest_distances_of_other_pairs_Å": {"Sb–Sb": 3.84}, "lowest_mixture_of_other_formulas": [{"formula": "KSbS2", "space_group": "C2/c", "share_of_atoms": 0.5, "formation_energy_eV_per_atom": -0.869, "structure_is_from": "the Materials Project"}, {"formula": "RbSbS2", "space_group": "P-1", "share_of_atoms": 0.5, "formation_energy_eV_per_atom": -0.873, "structure_is_from": "the Materials Project"}], "energy_above_that_mixture_meV_per_atom": 12}, "structure": {"cell": {"a": 8.987, "b": 9.176, "c": 6.865, "beta": 121.41}, "sites": [["Rb", "2a", 0, 0, 0], ["K", "2b", 0, 0.7151, 0.5], ["Sb", "2a", 0, 0.4516, 0], ["Sb", "2b", 0, 0.2652, 0.5], ["S", "4c", 0.1989, 0.4299, 0.4675], ["S", "4c", 0.2003, 0.2869, 0.9709]], "relaxed_in": "r²SCAN+rVV10", "before_relaxation": {"source": "a calculated one from the Open Quantum Materials Database", "space_group": "C2", "cell": {"a": 9.019, "b": 9.574, "c": 6.967, "beta": 121.23}, "sites": [["Rb", "2a", 0, 0, 0], ["K", "2b", 0, 0.7172, 0.5], ["Sb", "2a", 0, 0.4437, 0], ["Sb", "2b", 0, 0.2742, 0.5], ["S", "4c", 0.1984, 0.4335, 0.4651], ["S", "4c", 0.1997, 0.2841, 0.9681]]}}, "notes_on_the_results": {"notes": ["Through its 4 S, each Sb shares edges with 2 Sb. That count leaves out Rb and K.", "No moments survive from a start with parallel spins.", "The band gap is indirect, from the zone-boundary point k = (0, 1, 0) to a point near k = (1.04, 0, −0.28). At their nearest, the two edges' k-points lie 0.29 Å⁻¹ apart. The least direct gap lies at the zone-boundary point k = (0, 1, 0). Here k is in the reciprocal axes of the conventional cell."], "on_the_method": {"known_error": "On compounds with a large volume per atom in our tests, it missed measured formation enthalpies by 0.06 eV per atom and volumes by 1.7% on average. Its competing phases and elements may have used any of our builds. Put on one zero, their energies agreed within 0.13 meV per atom in nine of ten, but about one magnetic run in fifty ended in another state."}}, "run_times": {"relaxation_and_ground_state": ["The learned potential PET-MAD, first guess at the structure, which DFT may not use (8 atoms): 12 s on 4 vCPUs (Intel Xeon).", "r²SCAN+rVV10 single point, 3 runs (8 atoms): from 7 s (3×3×3 k-mesh) to 19 s (175 k-points) on 4 vCPUs (AMD EPYC), summing to 40 s.", "r²SCAN+rVV10 relaxation (8 atoms, 36 k-points, 7 steps): 20 s on 4 vCPUs (AMD EPYC).", "r²SCAN+rVV10 single point with band energies (8 atoms, 36 k-points, bands at 98 k-points): 8 s on 16 vCPUs (AMD EPYC).", "r²SCAN+rVV10 single point with band energies, 2 runs (8 atoms, 36 k-points): 12 s (bands at 25 k-points) and 13 s (bands at 30 k-points) on 4 vCPUs (AMD EPYC).", "r²SCAN+rVV10+SOC single point with band energies (8 atoms, 3×3×3 k-mesh, bands at 12 k-points): 6 s on 16 vCPUs (AMD EPYC).", "Together these used 10 vCPU-minutes."]}}